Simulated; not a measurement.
{"formula": "ScHf2Pd4Si4", "space_group": "Immm", "property": "orbital make-up of the electronic states", "method": {"name": "r²SCAN, with Löwdin's projections of the states", "program": "our DFT code", "known_error": "In our tests on 61 crystals, our DFT code and VASP agreed within 0.05 eV on a centre and 1 point on a share nine times in ten, but another choice of orbitals often changes a share by 10 to 60% of itself, and typically moves a centre by 0.1 eV, or by 0.3 for an early metal's d and 0.7 for a metal's p."}, "notes": ["Our DFT code projects the states on free atoms' orbitals, made orthogonal by Löwdin's method, and our own script averages over energy, so counts and shares are approximate.", "A shell's centre is the mean energy of the middle 80% of its filled states, over all its element's atoms, and its marks are the means around their 10% and 90% points. Its count includes its share of the bonds, so a formally empty shell has one too.", "Energies are from the Fermi level, and states are counted down to −12 eV, or −17 for Sc 3d, Hf 5d and Si 3p. A shell may have gaps between its marks, so its centre is a mean and needn't be a level. Weight in a distant band can pull a mark far out, and the centre too.", "Densities of states are of both spins, and are converged to about 5%, except beside narrow peaks and in dips. Those at the Fermi level are averaged over about 0.1 eV, so beside a steep edge they take in its tail.", "The rest of the states lies in shells that aren't named, such as most elements' outer s, or in no orbital, as between the atoms. Most metals' empty p shells aren't projected on, so their neighbours' counts and shares take in part of that weight.", "The d shell of Sc is wide enough to take in part of the neighbours' states, so its weight in the filled states and at the Fermi level can be too high.", "These states are calculated without spin–orbit coupling, which would split Hf 5d."], "values": {"filled_shells": {"Sc 3d": {"electrons_per_atom": 1.9, "centre_eV": -1.96, "lower_mark_eV": -5.9, "upper_mark_eV": -0.1}, "Hf 5d": {"electrons_per_atom": 3.1, "centre_eV": -2.96, "lower_mark_eV": -7.6, "upper_mark_eV": -0.5}, "Pd 4d": {"electrons_per_atom": 9.2, "centre_eV": -4.23, "lower_mark_eV": -6.0, "upper_mark_eV": -2.2}, "Si 3p": {"electrons_per_atom": 3.0, "centre_eV": -3.72, "lower_mark_eV": -6.5, "upper_mark_eV": -0.8}}, "states_at_the_fermi_level_per_eV_per_atom": 0.46, "mean_states_per_eV_per_atom_in_ranges_from_the_fermi_level": {"−1.5 to 0 eV": 0.44, "−0.3 to 0 eV": 0.56, "0 to 0.3 eV": 0.38, "0 to 1.5 eV": 0.43}, "shares_at_the_fermi_level_percent": {"Pd 4d": 26, "Si 3p": 25, "Hf 5d": 22, "Sc 3d": 22, "the rest": 6}, "states_at_the_fermi_level_per_eV_per_atom_of_its_element": {"Sc 3d": 1.11, "Hf 5d": 0.56, "Pd 4d": 0.33, "Si 3p": 0.32}}, "structure": {"cell": {"a": 3.946, "b": 6.855, "c": 13.066}, "sites": [["Sc", "2a", 0, 0, 0], ["Hf", "4j", 0.5, 0, 0.3784], ["Pd", "8l", 0, 0.2971, 0.3272], ["Si", "4h", 0, 0.1798, 0.5], ["Si", "4i", 0, 0, 0.2174]], "relaxed_in": "r²SCAN", "starting_structure": "a calculated one from the Open Quantum Materials Database"}, "ground_state": {"method": "r²SCAN", "program": "our DFT code", "energy_above_hull_meV_per_atom": 23, "magnetic_order": "none"}, "notes_on_the_results": {"notes": ["Within 1.5 eV of the Fermi level the density of states, per eV and atom and averaged over about 0.1 eV, is highest (0.69) at +1.05 eV. Within 1.5 eV of the Fermi level it is lowest (0.23) at +0.60 eV."]}, "run_times": {"this_property": ["Our DFT code, r²SCAN single point with density of states (11 atoms, 10×10×10 k-mesh, 17×17×17 k-mesh for the density of states): 69 s on 16 vCPUs (AMD EPYC)."]}}